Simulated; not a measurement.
{"formula": "GdAs", "space_group": "Fm-3m", "property": "magnetic ground state among collinear orders", "method": {"name": "r²SCAN+rVV10", "program": "dft", "known_error": "On compounds whose moments are Gd's in our tests, it told rightly whether a magnet has a net moment or is an antiferromagnet in 74 of 88, and gave a net moment to 14 of the 68 antiferromagnets. Its competing phases and elements may have used one too. Put on one zero, their energies agreed within 0.13 meV per atom in nine of ten, but about one magnetic run in fifty ended in another state."}, "notes": ["The moments are spins alone, and a site's is that within a sphere whose radius is about 0.4 of its atom's shortest bond."], "caution": "Some of these results are doubtful; see the notes after them.", "values": {"magnetic_order": "antiferromagnetic", "kind_of_order_is_decided_in_this_method": false, "net_moment_μB_per_formula_unit": 0.0, "site_moments_μB": {"Gd": [7.03, -7.03]}, "list_of_orders": [{"order": "the ground state's order (spins opposed in half of the Gd–Gd pairs at 4.14 Å and all at 5.86 Å)", "energy_meV_per_magnetic_atom": -4.4}, {"order": "parallel spins", "energy_meV_per_magnetic_atom": 0}, {"order": "spins opposed in 2/3 of the Gd–Gd pairs at 4.14 Å and 1/3 at 5.86 Å", "energy_meV_per_magnetic_atom": 1.6}, {"order": "spins opposed in 2/3 of the Gd–Gd pairs at 4.14 Å and none at 5.86 Å", "energy_meV_per_magnetic_atom": 2.6}]}, "structure": {"cell": {"a": 5.862}, "sites": [["Gd", "4a", 0, 0, 0], ["As", "4b", 0.5, 0.5, 0.5]], "relaxed_in": "r²SCAN+rVV10", "starting_structure": "a measured one from the Crystallography Open Database"}, "measured": ["The measured magnetic order is antiferromagnetic, in a type-II pattern, with spins alternating along [111], at low temperature (quoted by Larson and Lambrecht, arXiv:cond-mat/0604374, 2006).", "A real order can be non-collinear, or repeat over a longer distance than any of the few arrangements that are calculated."], "ground_state": {"method": "r²SCAN+rVV10", "program": "dft", "energy_above_hull_meV_per_atom": 0}, "notes_on_the_results": {"notes": ["By their coarse meshes of k-points, the list's energies can be several meV off.", "The magnetic order is undecided, since the lowest states are too close to rank with confidence. One of them has a net moment of 7.0 μB per formula unit, and the values are for another. Spins are opposed in half of the Gd–Gd pairs at 4.15 Å and in all at 5.86 Å. The spins form alternating (111) layers, 3.4 Å apart.", "This is the lowest state found from four collinear starts. The list's distances and energies, per Gd, are from rougher runs with fewer k-points, on the structure relaxed from parallel spins. With the two compared states relaxed and with the full k-points, this state lies 3.9 meV per Gd below parallel spins.", "r²SCAN+rVV10 can choose the wrong magnetic order in a metal."]}}